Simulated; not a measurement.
{"formula": "CaGdPd4In2", "space_group": "P-6m2", "property": "Mössbauer parameters", "of": {"nucleus": "155Gd"}, "method": {"name": "r²SCAN", "program": "dft", "known_error": "In our tests its isomer shifts missed 17 measured ones by 0.02 mm/s on average, of a range of 0.7."}, "notes": ["The parameters are for atoms at rest. Velocities are for the γ ray of 86.5 keV. The coupling is eQVzz, for the ground level's tabulated quadrupole moment Q of +1270 mb (Stone, IAEA, INDC(NDS)-0833, 2021).", "The isomer shift is against a source in SmPd₃, from the density at the nucleus by a straight line that is fitted to the measured shifts of 17 sites. Thirteen of those sites are in closely related silicides, and none is in an oxide. In our tests on three metals, Vzz was 0.4 to 1.6 times the measured one.", "Spin–orbit coupling is left out, which can move the gradients at and beside Gd and In. In our tests it moved some heavy elements' by next to nothing, and Bi's in Bi₂Se₃ by over half.", "The gradients are those of the magnetic state, whose order, uneven filling of the orbitals or slight distortion can give a site a gradient or an asymmetry that the structure's symmetry forbids.", "The remaining notes are on the crystal's structure and ground state.", "r²SCAN can choose the wrong magnetic order in a metal."], "caution": "The crystal's structure or ground state is in some doubt; see the notes after the results.", "values": {"sites": {"Gd": {"isomer_shift_mm_per_s": 0.27, "quadrupole_coupling_mm_per_s": -4.0, "Vzz_1e21_V_per_m2": -9.09, "asymmetry": 0.02, "Vzz_axis": "along c (towards a neighbouring Pd)"}}}, "structure": {"cell": {"a": 4.595, "c": 9.007}, "sites": [["Ca", "1a", 0, 0, 0], ["Gd", "1d", "1/3", "2/3", 0.5], ["Pd", "2g", 0, 0, 0.3362], ["Pd", "2h", "1/3", "2/3", 0.1734], ["In", "2i", "2/3", "1/3", 0.2485]], "relaxed_in": "r²SCAN", "starting_structure": "a calculated one from the Open Quantum Materials Database"}, "ground_state": {"method": "r²SCAN", "program": "dft", "energy_above_hull_meV_per_atom": 12, "magnetic_order": "antiferromagnetic", "kind_of_order_is_decided_in_this_method": false}, "notes_on_the_results": {"notes": ["No hyperfine field is given, since in our tests at Eu and Gd its contact part was 3 to 8 times the whole measured field.", "The remaining notes are on the crystal's structure and ground state.", "The magnetic order is undecided, since the lowest states are too close to rank with confidence."]}, "run_times": {"this_property": ["r²SCAN single point with electric field gradients, 2 runs (16 atoms, spin-polarised): 68 s (384 k-points) and 88 s (588 k-points) on 16 vCPUs (AMD EPYC)."]}}